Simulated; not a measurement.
{"property": "capture of carriers at a defect's level", "host": "Hf₀.₅Zr₀.₅O₂ in hafnia's polar orthorhombic form, with Hf and Zr in alternate (001) planes", "formula": "HfZrO4", "space_group": "Pc", "defect": "Mg on a site of Hf next to Si on a site of Hf", "symbol": "Mg_Hf–Si_Hf", "level": "(-2/-3)", "method": "Every value is calculated by DFT, and not measured, in our plane-wave PAW DFT code. Each is under its method's name: the screened hybrid HSE06; DD-r²SCAN, which is r²SCAN with a share of 1/ε∞ = 0.205 of unscreened exact exchange; the middle-range hybrid HISS; or plain r²SCAN, whose gap is too narrow. The cell has 144 sites, on r²SCAN's lattice, with one mean-value k-point and smooth cutoffs centred on 510 eV (HSE06 and HISS) and 540 eV (DD-r²SCAN and r²SCAN). Each charge's start came from a search of many sites, shapes and spins in r²SCAN and HSE06, on an earlier build. HSE06 relaxed those starts. To find two states that a downhill path joins, one charge's structure is then given the other charge and relaxed. Each method relaxed both states at those spins, and followed each along the line through the minima, with closed shells kept unpolarised. Lower electronic states were searched for at both minima's structures, and not at the other points. The points take a looser SCF tolerance than the default, which moved a test's energy by under 0.2 meV. Where the carrier leaves its orbital on the defect, the difference of the two curves is extended as a straight line. Levels have Kumagai and Oba's correction (Phys. Rev. B 89, 195205), and count from that method's own band edges. The ions beyond the cell are added, as a second vibration that a point charge displaces, to the relaxation energies, Huang–Rhys factors, light, barriers and cross-sections. Cross-sections follow Alkauskas, Yan and Van de Walle (Phys. Rev. B 90, 075202), on each method's anharmonic curves. All take HSE06's electron–phonon coupling with the bands within 26 meV of the edge, uncorrected for the cell's charge, and a point charge's Sommerfeld factor at HSE06's harmonic mean mass. That analysis is by our own code. There is no spin–orbit coupling, dispersion term, vibrational entropy or narrowing of the gap by vibrations.", "lab_check": {"result": "This kind missed most of the marks that were set before it was compared with measurements. Only its levels passed. The figures are HSE06's, mostly for Si, Ge and GaN, and no gate oxide or silicon nitride was checked.", "levels": "Passed in HSE06 and DD-r²SCAN, and missed in the other two. 55 of 57 were found, and missed by 0.13 eV on average (10% of the gap), and by up to 0.67. DD-r²SCAN's missed by 0.13, HISS's by 0.18 and r²SCAN's by 0.28. Differences within a host missed by 0.14 eV, which is 90% of their mean size, though those over 0.2 eV had the right sign in 93% of pairs. The only three in oxides (Ga₂O₃ and ZnO) were all about 0.4 eV too shallow (34 to 71% of their depth). HSE06's gaps of GaN and AlN are 8% too narrow, and the other hybrids' 5 to 16% too wide. Oxides' gaps may be further off.", "relaxation_energies": "Missed. 20 were too large by 0.17 eV on average (53% of the measured mean), as an offset and not a factor, and the other hybrids' were larger still. In GaN about 0.07 eV of that comes from how the measured ones are defined. Changes within a host were good to 28%, and those over 0.1 eV had the right sign in 96% of pairs. Ten phonon energies were 37% too low, largely as they leave out the ions beyond the cell.", "light": "Missed. All 16 energies were too low, by 0.45 eV on average (17%; DD-r²SCAN's missed by 12% and HISS's by 11%) and by up to 1.3 in ZnO, though changes over 0.2 eV within a host all had the right sign. Ten widths in GaN were within 11% on average, but their order was unreliable.", "cross_sections": "Missed badly. 30 of 44 got a value. The 16 that release under three times their relaxation energy were off by a median factor of 10, and by up to 10⁵. The other 14 were off by a median factor of about 6,000, and by up to 10¹⁰ or more, nearly all too low, as were all 7 at attractive centres.", "barriers": "Missed. The cross-sections' own had a value for only 11, which missed by 0.02 eV on average, or as much as their size. Of the 16 classical barriers on the curves, 8 were under 0.1 eV, and the rest were 0.12 to 2.3 eV. So a high barrier or a small cross-section here doesn't show that the real capture is slow."}, "known_error": "A random sample, of 69 levels of 25 defects, was repeated in HSE06 in a cell about twice as large, at one k-point. In gaps over 2 eV the levels moved by 0.3% of the gap on average, the relaxation energies by 1.5% of their mean and the barriers by 5% of theirs. In narrower gaps those were 1.3%, 7% and 27%, the last mostly in a few cases. Cross-sections typically moved under twofold, but at worst by over 10⁵ (in Ge). By the later, fuller set of those repeats, about one in nine distances between the minima, and one in seven Huang–Rhys factors, moved by 10% or more. Searching 26 crossings in all coordinates changed their barriers by about 20% of their mean, and lowered 5 by over 0.1 eV. In a small cell, VASP's HSE06 repeated 172 sums of the two relaxation energies to 0.3% of their mean in the wider gaps, and to 0.5% in the narrower. In one more it ended in another electronic state, and was 55% higher. A barrier that rests on an extended curve is rough. Searching 61 defects again, with three times the random moves, found a lower state at 7 of their 183 stable charges (4%).", "definitions": "Q is the mass-weighted distance along the straight line from the higher charge's minimum (x = 0) to the lower's (x = 1). A charge's relaxation energy is its energy at the other's structure above its own minimum. Its phonon energy is from the cell's curvature along Q about that minimum, and its Huang–Rhys factor counts the phonons in its relaxation. A barrier on the curves is the least classical energy at which the two states meet, with the carrier at its band's edge. Tunnelling or a crossing off the line can make a real activation energy far lower, and a repulsive centre's field adds to it. Marcus's is (released − λ)²/4λ, for the mean relaxation energy λ, where the two are within twofold. A capture is inverted if it releases more than the final charge's relaxation energy. Light's energies are vertical ones, between the level and that band's edge. They're given where they lie in the gap and both charges keep the carrier on the defect, and don't show that it glows. A width is at half height, for a Gaussian. It takes one vibration along the line for all those in the cell, and so is narrower than they would give wherever soft and stiff ones both take part. A cross-section is for direct capture by many phonons alone, into one final structure, and is the coefficient over √(3kT/m), with the density-of-states mass. It leaves out capture through excited or hydrogen-like states, other vibrations, Auger capture and light, so a real one can be far larger. The carrier is taken to be in its band, though many oxides trap holes by themselves. A host's atom between the sites, with an empty site beside it, has sometimes just swung aside by about 1 Å, with its bonds whole. A small v is a vacancy.", "notes_with_values_in_HSE06_unless_they_name_another_method": ["In this host HSE06 traps a hole with no defect, about 0.35 eV from its band's edge. So a defect binds one only by as much as its level is deeper than that.", "Some of these results are doubtful; see the notes after them."], "band_gap_eV": {"HSE06": 5.62, "DD-r²SCAN": 6.33, "HISS": 6.49, "r²SCAN": 4.47}, "level_above_valence_band_eV": {"HSE06": 5.53, "DD-r²SCAN": 5.9, "HISS": 6.17, "r²SCAN": 4.65}, "distance_between_the_minima_u½Å": {"HSE06": 3.15, "DD-r²SCAN": 2.96, "HISS": 2.26, "r²SCAN": 3.57}, "longest_move_of_an_atom_Å": {"HSE06": 0.26, "DD-r²SCAN": 0.25, "HISS": 0.2, "r²SCAN": 0.27}, "part_of_each_relaxation_energy_from_ions_beyond_the_cell_eV": 0.29, "states": [{"charge": -2, "net_spin_μB": 0, "structure_in_HSE06": "One Mg lies on a 7-fold site of Hf, with 7 O at 2.04 to 2.46 Å. One Si lies between the sites, with 4 O at 1.60 to 1.68 Å and 1 Zr at 2.92 Å. A 7-fold site of Hf is empty, 3.92 Å from the Mg and 1.31 Å from the Si. Those two atoms are 2.94 Å apart.", "relaxation_energy_eV": {"HSE06": 1.14, "DD-r²SCAN": 1.17, "HISS": 1.12, "r²SCAN": 1.11}, "phonon_energy_meV": {"HSE06": 28, "DD-r²SCAN": 31, "HISS": 38, "r²SCAN": 25}, "Huang_Rhys_factor": {"HSE06": 34.0, "DD-r²SCAN": 32.0, "HISS": 25.0, "r²SCAN": 37.0}}, {"charge": -3, "net_spin_μB": 1, "structure_in_HSE06": "One Mg lies on a 7-fold site of Hf, with 7 O at 2.03 to 2.63 Å. One Si lies between the sites, with 4 O at 1.60 to 1.66 Å and 1 Zr at 2.94 Å. A 7-fold site of Hf is empty, 3.95 Å from the Mg and 1.22 Å from the Si. Those two atoms are 3.01 Å apart.", "relaxation_is_a_rough_one_from_an_extended_curve_in": "HSE06, DD-r²SCAN, HISS and r²SCAN", "relaxation_energy_eV": {"HSE06": 0.96, "DD-r²SCAN": 1.02, "HISS": 1.03, "r²SCAN": 0.73}, "phonon_energy_meV": {"HSE06": 24, "DD-r²SCAN": 27, "HISS": 35, "r²SCAN": 20}, "Huang_Rhys_factor": {"HSE06": 31.0, "DD-r²SCAN": 31.0, "HISS": 25.0, "r²SCAN": 26.0}}], "electron_capture": {"reaction": "Mg_Hf–Si_Hf(-2) + e⁻ → Mg_Hf–Si_Hf(-3)", "centre": "repulsive", "energy_released_eV": {"HSE06": 0.08, "DD-r²SCAN": 0.43, "HISS": 0.32, "r²SCAN": -0.19}, "barrier_rests_on_an_extended_curve_in": "HSE06, DD-r²SCAN and r²SCAN", "barrier_on_the_curves_eV": {"DD-r²SCAN": 0.09}, "Marcus's_barrier_eV": {"HSE06": 0.22, "DD-r²SCAN": 0.1, "HISS": 0.13, "r²SCAN": 0.33}, "absorbed_light_that_frees_the_carrier_eV": {"HSE06": 1.23, "DD-r²SCAN": 1.6, "HISS": 1.44, "r²SCAN": 0.92}, "direct_multiphonon_cross_section_at_300_K_cm²": {"HSE06": 2.1e-21, "DD-r²SCAN": 2.7e-19, "HISS": 3.4e-20, "r²SCAN": 2.2e-23}, "its_range_among_the_hybrids_in_decades": 2.1, "in_HSE06": {"coupling_eV_per_u½Å": 0.03, "coupling_taken_at": "Mg_Hf–Si_Hf(-3)", "Sommerfeld_factor_at_300_K": 0.0004, "coefficient_at_300_K_cm³_per_s": 1.8e-14, "cross_section_cm²": {"150 K": 1.2e-24, "450 K": 5.2e-20}, "its_activation_energy_near_300_K_eV": 0.23}}, "hole_capture": {"reaction": "Mg_Hf–Si_Hf(-3) + h⁺ → Mg_Hf–Si_Hf(-2)", "centre": "attractive", "energy_released_eV": {"HSE06": 5.53, "DD-r²SCAN": 5.9, "HISS": 6.17, "r²SCAN": 4.65}, "barrier_on_the_curves_eV": {"HSE06": "over 2.5", "DD-r²SCAN": "over 2.5", "HISS": "over 2.5", "r²SCAN": "over 2.5"}, "Marcus's_barrier_eV": {"HSE06": "over 2.5", "DD-r²SCAN": "over 2.5", "HISS": "over 2.5", "r²SCAN": "over 2.5"}, "emitted_light_eV": {"HSE06": 4.39, "DD-r²SCAN": 4.74, "HISS": 5.05, "r²SCAN": 3.54}, "its_width_at_0_K_eV": {"HSE06": 0.51, "DD-r²SCAN": 0.52, "HISS": 0.55, "r²SCAN": 0.49}, "doubts_on_the_cross_section": "In HSE06 the capture releases over three times its relaxation energy, where one vibration gives far too little, and other routes usually take over. An attractive centre often captures much faster through its hydrogen-like states.", "direct_multiphonon_cross_section_at_300_K_cm²": {"HSE06": "under 1e-24", "DD-r²SCAN": "under 1e-24", "HISS": "under 1e-24", "r²SCAN": "under 1e-24"}, "in_HSE06": {"coupling_eV_per_u½Å": 0.0045, "coupling_taken_at": "Mg_Hf–Si_Hf(-3)", "Sommerfeld_factor_at_300_K": 27.0}}, "agreement_between_methods": {"the_level_lies": {"in the gap's upper half": "HSE06, DD-r²SCAN and HISS", "outside the gap": "r²SCAN"}, "the_lower_barrier_on_the_curves_is": {"the electron's": "HSE06, DD-r²SCAN, HISS and r²SCAN"}, "the_electron's_capture_is": {"not inverted": "HSE06, DD-r²SCAN, HISS and r²SCAN"}, "the_hole's_capture_is": {"inverted": "HSE06, DD-r²SCAN, HISS and r²SCAN"}, "range_of_λ_among_the_hybrids_as_percent_of_its_mean": 4}, "atoms_in_HSE06": {"orbital_that_takes_the_carrier": "By Löwdin's projections at x = 0.5 and one k-point, which can make like atoms differ, it has 61% on Zr1 (mostly d) and 6% on Hf1 (mostly d), and 19% on the half of the atoms that is furthest from the defect.", "bonds_and_near_distances_that_change_most_Å_from_-2_to_-3": ["O13–Zr1 3.205 → 2.900", "O14–Zr1 2.086 → 2.272", "O1–Mg1 2.455 → 2.625", "O3–Zr1 2.405 → 2.548", "O16–Zr1 2.162 → 2.266", "O15–Hf2 2.174 → 2.078"], "columns": "atom | place at x = 0, in Å from the defect's middle | move to x = 1, in Å | moments at x = 0 and 1, in μB | Bader charges likewise", "nearest_atoms": ["Mg1 | -1.59 -1.60 -0.25 | -0.03 -0.01 -0.01 | 0.00 0.00 | 1.77 1.77", "Si1 | 0.38 0.46 0.50 | 0.05 0.03 -0.07 | 0.00 0.01 | 3.28 3.28", "O1 | 0.34 -0.25 -0.93 | 0.07 0.10 -0.11 | 0.00 0.00 | -1.59 -1.58", "O2 | 1.66 0.09 1.46 | 0.03 0.00 -0.04 | 0.00 0.00 | -1.56 -1.56", "O3 | -0.14 1.97 0.89 | 0.05 0.02 -0.02 | 0.00 0.00 | -1.56 -1.57", "O4 | -0.76 -0.40 1.39 | 0.07 -0.04 -0.16 | 0.00 0.03 | -1.59 -1.62", "O5 | -2.84 -2.56 1.05 | 0.00 -0.01 0.00 | 0.00 0.00 | -1.43 -1.43", "O6 | -2.37 0.14 -0.99 | 0.00 -0.02 -0.04 | 0.00 0.00 | -1.42 -1.43", "O7 | -0.38 -2.84 -1.46 | 0.00 0.03 0.01 | 0.00 0.00 | -1.44 -1.45", "O8 | -3.12 -2.65 -1.53 | 0.00 0.00 0.00 | 0.00 0.00 | -1.40 -1.40", "O9 | 3.04 -0.02 -1.18 | 0.04 0.01 0.00 | 0.00 0.00 | -1.31 -1.30", "O10 | 2.43 2.66 -1.61 | 0.00 0.00 0.00 | 0.00 0.00 | -1.35 -1.35", "O11 | 2.52 2.60 1.12 | 0.01 0.01 0.00 | 0.00 0.00 | -1.34 -1.34", "O12 | -0.15 -2.95 1.13 | 0.00 -0.04 0.00 | 0.00 0.00 | -1.38 -1.37", "Zr1 | -1.86 1.17 2.37 | 0.06 -0.18 0.10 | 0.00 0.57 | 2.72 2.32", "O13 | 0.26 -0.54 4.06 | -0.06 0.06 -0.09 | 0.00 0.01 | -1.39 -1.41", "O14 | -2.79 2.50 1.05 | -0.01 -0.04 -0.01 | 0.00 0.01 | -1.39 -1.40", "O15 | -2.34 0.13 4.11 | -0.01 0.08 0.25 | 0.00 0.03 | -1.38 -1.40", "O16 | -3.04 2.50 3.60 | 0.01 0.01 0.03 | 0.00 0.01 | -1.39 -1.39", "Hf1 | -1.45 -1.56 4.87 | -0.01 0.00 -0.02 | 0.00 0.08 | 2.77 2.72", "Hf2 | -4.09 1.15 4.89 | -0.01 0.02 0.02 | 0.00 0.02 | 2.77 2.75"]}, "curves_in_HSE06": {"columns": "x | Q in u½Å | the cell's energy in eV above its own minimum, of Mg_Hf–Si_Hf(-2) | of Mg_Hf–Si_Hf(-3). Brackets mark a point that the curve leaves out, as one charge's electrons are changing their state there or before it, and a dash one that wasn't obtained.", "points": ["-1.50 | -4.71 | 2.624 | (2.875)", "-1.13 | -3.56 | 1.421 | (1.695)", "-0.77 | -2.41 | 0.619 | (0.914)", "-0.39 | -1.23 | 0.154 | (0.465)", "0.00 | 0.00 | 0.000 | (0.310)", "0.25 | 0.79 | 0.058 | (0.298)", "0.50 | 1.57 | 0.226 | 0.160", "0.75 | 2.36 | 0.495 | 0.042", "1.00 | 3.15 | 0.857 | 0.000", "1.46 | 4.59 | 1.747 | 0.152", "1.91 | 6.00 | 2.890 | 0.607", "2.37 | 7.45 | 4.341 | 1.405", "2.85 | 8.96 | 6.154 | 2.606"]}, "host_crystal": {"primitive_cell_Å": ["0.0000 5.0511 0.0000", "-0.0077 0.0000 5.0781", "5.2654 0.0000 -0.0080"], "supercell_matrix": [[-2, 1, -1], [1, -2, -1], [-1, -2, 1]], "nearest_image_Å": 12.5, "means_over_directions_in_r²SCAN": {"optical_permittivity": 4.88, "static_permittivity": 23.6, "mean_longitudinal_optical_phonon_meV": 83}, "masses_of_one_band_and_valley_in_HSE06": {"electron": {"density_of_states": 1.8, "harmonic_mean": 1.8}, "hole": {"density_of_states": 2.5, "harmonic_mean": 1.7}}}, "notes_on_the_results": {"notes_with_values_in_HSE06_unless_they_name_another_method": ["In Mg_Hf–Si_Hf(-2), Si has left its site.", "This Mg_Hf–Si_Hf(-3) lies 0.16 eV above the lowest that was found at that charge, and so is metastable. The level between the two charges' lowest states is at 5.38 eV from the valence band's edge.", "In Mg_Hf–Si_Hf(-3), Si has left its site.", "Mg_Hf–Si_Hf(-3) is never the lowest charge (a negative U), by at least 0.09 eV: -2 and -4 are equal at 5.29 eV from the valence band's edge.", "In r²SCAN the level lies outside the gap, so one of the two charges would give up its carrier to a band.", "With no defect, this host traps electrons in HSE06, and this level is little deeper than that, if at all. "]}, "run_times": ["HSE06 relaxation and search for lower electronic states in our DFT code, 4 runs (144 atoms): 27 to 72 s each on one H100.", "HSE06 in our DFT code: both charges' relaxations, the points of both curves, and the searches for lower electronic states (144 atoms): 218 s on one H100.", "HSE06 relaxation of the perfect supercell, and band edges in the primitive cell, in our DFT code (144 atoms): 24 s on one H200.", "HSE06 electron–phonon couplings with the band edges in our DFT code (144 atoms): 110 s on one H100.", "DD-r²SCAN in our DFT code: both charges' relaxations, the points of both curves, and the searches for lower electronic states (144 atoms): 287 s on one H100.", "DD-r²SCAN relaxation of the perfect supercell, and band edges in the primitive cell, in our DFT code (144 atoms): 24 s on one H200.", "HISS in our DFT code: both charges' relaxations, the points of both curves, and the searches for lower electronic states (144 atoms): 345 s on one H100.", "HISS relaxation of the perfect supercell, and band edges in the primitive cell, in our DFT code (144 atoms): 34 s on one H200.", "r²SCAN in our DFT code: both charges' relaxations, the points of both curves, and the searches for lower electronic states (144 atoms): 1,258 s on 32 vCPUs (Intel Xeon 6975P-C).", "r²SCAN relaxation of the perfect supercell, and band edges in the primitive cell, in our DFT code (144 atoms): 17 s on 32 vCPUs (AMD EPYC)."]}